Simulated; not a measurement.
{"film": "amorphous In–Mg–Zn oxide (In:Mg:Zn = 3:1:2)", "defect": "an oxygen vacancy", "series": "Oxygen vacancies in amorphous In–Mg–Zn oxide (In:Mg:Zn = 3:1:2), from site to site", "method": "Plane-wave PAW DFT in our DFT code, at the one k-point (¼, ¼, ¼) and at the film's own fixed lattice. r²SCAN found the structures, with the middle of a smooth cutoff at 330 eV in the searches and then at 540 eV. HSE06, DD-PBE0 and HISS are single points at those structures, at 510 eV. DD-PBE0 has 1/ε∞ = 0.265 of exact exchange, by the film's calculated ε∞, and HISS is a double range-separated hybrid. An even number of electrons was relaxed without spin, and then tested for a lower magnetic state in r²SCAN, but in the hybrids only at saddles with a narrow gap. \"HSE06, relaxed\" is no single point, but has each structure converged again in HSE06. At each charge DFT relaxed starting structures about the site, and for a full shell that stayed there a learned potential proposed more. The lowest form at the site was taken, which needn't be the lowest in the cell. Where hops were searched, it then settled, step by step, into any lower minimum that it reaches with its electrons kept, either over less than 0.2 eV or, if that minimum is no hop away, by a way no higher than its lowest hop. Values are for the settled form unless they say otherwise. A vacancy lies at that O site of the perfect film which is left over when all O are matched to those by the least movement, so it can move while trapped electrons stay on some of the same metals. An ionised one often settles at another site, and its main level then includes that move. Annealing, which wasn't done, would let an ionised one find lower sites and the glass close up further about it, and so raise its levels. Where no other start held two electrons, some moved metals or an O by 1 to 3 Å to make room for them, and how fast such a form arises is unknown. A formation energy has the Fermi level at the conduction edge, counts O from ½O₂ and H from ½H₂ at rest, and has Kumagai and Oba's correction for a charge's images. A level (q/q′) is the Fermi level at which those charges tie. Levels are counted from the same method's conduction edge in the perfect cell, with its atoms at rest, so a negative one is in the gap and a positive one in the band. That edge is at Γ, from a 2×2×2 mesh. Electrons that spread over more than a quarter of the atoms are the band's, and give no value. Atoms' shares and charges, lengths and harmonic wavenumbers are r²SCAN's. A free energy adds the ideal gas and three modes for each atom that comes or goes, and no other change in the film's vibrations or edges. To see whether the glass itself had relaxed, each full shell's form was undone, with any missing O put back in the best of up to 25 holes. A form one hop away wasn't, and may include such a gain. It's the end of one of the lowest few hops, and others may end lower. A metal counts as bonded to O and to H within 2.65 and 2.45 Å for In, 2.65 and 2.45 Å for Mg and 2.5 and 2.25 Å for Zn. A bond to O is broken or made if it passes that by 0.15 Å on both sides. Coordinates are in Å from the O, the vacant site, the H or the middle of two H.", "film's_making": "The film is modelled by 6 cubic and periodic cells of 162 atoms, with no surface and no hydrogen of their own. They're fully oxidised (In at +3, Mg at +2, Zn at +2), so no cation dopes them, and they have no carriers. A learned potential cooled each from a melt, at 30 K/ps from 1,900 to 700 K, at no pressure. Its cations began mixed at random, and cells so small can't show whether they would separate. 1 more of this film's cells was dropped for beginning to crystallise. r²SCAN relaxed the cells to zero pressure, though a cube keeps a shear stress, mostly of 1 to 2 GPa, and aged them: it put a vacancy (neutral, and +2) or a proton at each O, or a hydride beside each metal atom, relaxed, undid that and relaxed again, and kept forms that were over 0.04 eV lower with no O–O or metal–metal bond. A wider search can still find lower ones. A sputtered or ALD film isn't made so, and its structure may differ.", "known_errors": "A random sample of defects was repeated, across some tens of amorphous oxides of In or Sn with various other cations. At the same structures, 34 r²SCAN levels differed in VASP by 0.03 eV, and 70 formation energies by 0.05 (root mean squares; 2 and 4% of the gap). From each method's conduction edge, 136 levels lay on average 0.53 eV higher in r²SCAN than in the RPA with G₀W₀'s edge, and 0.38 higher in HSE06 (20 and 14% of G₀W₀'s gap). DD-PBE0's and HISS's differed from the RPA's by 2 and 4% of it (root mean squares), though their gaps are 19 and 23% wider. None of those was a one-electron level, or that of a hydroxyl's own search. The following tests are of the same methods in amorphous In–Ga–Zn oxides, and not in this film. At 34 sites r²SCAN's search was repeated with twice the effort and another seed. Of their 60 forms, 49 kept their energy within 0.05 eV. Seven came out lower, by up to 0.4 eV (about 30% of r²SCAN's gap), and four higher, by up to 0.75. Forms in five compositions were relaxed again in cells eight times as large, in r²SCAN at the lower cutoff and with no new search. Some bare vacancies then gave their electrons to the band, and fell by 0.4 to 1.5 eV (30% of r²SCAN's gap or more), so the small cell can hold forms that a film wouldn't. They were all three neutral ones whose filled level lay within 0.3 eV of the conduction edge, three of 13 from there to 0.7, and seven of nine at +1 within 0.6, but none of 13 deeper forms. With electrons kept at the defect, 39 levels moved by 0.05 eV (root mean square; 4% of that gap), and 81 formation energies by 0.06, but 20 others, in which more than five atoms move over 0.5 Å, by 0.18 (15%). Where the ionised vacancy barely stays at its site, how far it settles depends on the search. ", "lab_check": "Nothing that this method gives for defects in this film has been checked against measurements. Against six measured amorphous oxides with Sn or Mg, HSE06's gaps were on average 31% too narrow, and HISS's and DD-PBE0's 12 and 15% off (root mean squares). What follows is of the same method in oxides of In, Ga and Zn alone. We found no measured thermodynamic level or formation energy of this defect in an amorphous film, so those and their trends with composition are unchecked. In crystalline ZnO, each method makes the vacancy deep, with no stable +1 charge, as is observed. Its filled level's depth there was 32% (1.0 eV) less than its absorption peak's energy in HSE06, which misses our bar of 0.8 eV, and 9 to 11% less in DD-PBE0 and HISS. With no bar set, 53 neutral vacancies' filled levels in amorphous InGaZnO₄ were compared with the mean optical depths of states in two sorts of transistor, which were put down to vacancies only by comparison with DFT. On average HSE06's were 17 and 31% too shallow, DD-PBE0's 36 and 13% too deep, and HISS's within 15%. HSE06's gap of amorphous InGaZnO₄ is 21% under measured ones, and DD-PBE0's and HISS's are 8 to 9% over.", "cell": {"atoms": "In36 Mg12 Zn24 O90", "side_Å": 12.77, "film's_density_g/cm³": 5.93}, "site": "cell 1, site 150 (InMgZn2), an O that was chosen at random, apart from its cell's others", "that_O_in_the_perfect_film": {"its_metals_(and_how_many_O_each_has)": "Zn at 2.01 Å (4 O), In at 2.02 Å (4 O), Zn at 2.04 Å (5 O), Mg at 2.22 Å (5 O)", "Bader_charge_e": -1.32, "electron's_potential_energy_over_the_mean_at_O_eV": -0.26, "atoms_within_3.5_Å_xyz": "O 0.00 0.00 0.00; Zn 1.27 -1.43 0.62; In 1.24 0.95 -1.29; Zn -1.71 -1.01 -0.47; Mg -0.82 0.61 1.97; O 0.32 -1.48 2.31; O -2.53 -0.03 1.23; O -0.44 2.61 1.46; O 1.21 -2.80 -0.78; O 3.18 -0.64 0.13; Zn -1.89 1.18 -2.43; O -1.04 -2.20 -2.25; O 0.01 2.08 -2.62; O -1.88 -2.76 0.44; Zn 0.89 -1.98 -2.59; O 1.49 -0.18 -3.05"}, "cell's_gap_eV": {"r²SCAN": 1.08, "HSE06": 2.12, "DD-PBE0": 2.95, "HISS": 2.97, "HSE06, relaxed": 2.2}, "calculated_static_permittivity_in_the_correction": 13.3, "charges": [{"charge": "+2", "starting_structures": "28, of which 12 went to another place or bonding", "has_settled_at_another_O_site": {"its_metals_(and_how_many_O_each_has)": "Zn at 2.04 Å (4 O), In at 2.11 Å (5 O), In at 2.20 Å (6 O), In at 2.25 Å (5 O)", "Bader_charge_e": -1.27, "electron's_potential_energy_over_the_mean_at_O_eV": -0.03}, "from_the_chosen_site_Å": 4.79, "film's_change": {"furthest_move": "O by 3.24 Å", "move_over_0.5_Å": "7 O, 1 Zn and 1 In", "bonds_broken": "3 In–O, 2 Mg–O and 3 Zn–O", "bonds_made": "4 In–O, 3 Mg–O and 2 Zn–O"}, "atoms_within_3.5_Å_xyz": "O 0.31 -2.08 0.17; O 2.26 0.23 0.00; Zn -0.32 1.68 -1.61; In 1.62 -1.27 -1.22; In -0.33 -1.24 2.10; O -0.30 1.05 2.36; O -1.81 -1.04 -1.58; In 1.56 1.66 1.36; Zn -2.75 0.01 -0.27; O 0.87 2.61 -0.47; O -2.05 1.78 -0.72; O -2.35 -0.84 1.54; In -1.44 -2.90 -0.69", "formation_energy_eV": {"r²SCAN": 1.7, "HSE06": 1.89, "DD-PBE0": 2.62, "HISS": 2.83, "HSE06, relaxed": 1.97}, "of_which_the_images'_correction_in_r²SCAN_eV": 0.37, "formation_energy_at_the_chosen_site,_before_it_settles_eV": {"r²SCAN": 3.61, "HSE06": 3.81, "DD-PBE0": 4.56, "HISS": 4.88}}, {"charge": "+1", "starting_structures": "5, of which 1 gave electrons to the conduction band", "trapped_electrons": {"of_the_highest_filled_level": "In with 4 O has 29% (and gains 0.48 e), Zn with 4 O has 7% (and gains 0.10 e)", "closest_of_those_metals": "In–Zn at 2.99 Å, against 3.05 in the perfect film"}, "film's_change": {"furthest_move": "O by 0.78 Å", "move_over_0.5_Å": "1 O and 1 Zn", "bonds_broken": "1 In–O and 2 Zn–O", "bonds_made": "1 In–O and 1 Zn–O"}, "trapped_electrons'_Kohn–Sham_level_eV": {"r²SCAN": -0.83, "HSE06": -1.41, "DD-PBE0": -2.18, "HISS": -1.98, "HSE06, relaxed": -1.38}, "formation_energy_eV": {"r²SCAN": 3.47, "HSE06": 3.53, "DD-PBE0": 3.92, "HISS": 4.27, "HSE06, relaxed": 3.56}, "of_which_the_images'_correction_in_r²SCAN_eV": 0.13}, {"charge": "0", "starting_structures": "35", "trapped_electrons": {"of_the_highest_filled_level": "In with 3 O has 22% (and gains 0.77 e), Zn with 3 O has 14% (and gains 0.34 e)", "closest_of_those_metals": "In–Zn at 2.57 Å, against 3.05 in the perfect film"}, "film's_change": {"furthest_move": "O by 0.76 Å", "move_over_0.5_Å": "3 O and 1 Zn", "bonds_broken": "1 In–O and 2 Zn–O", "bonds_made": "1 In–O and 2 Zn–O"}, "atoms_within_3.5_Å_xyz": "In 1.07 0.94 -1.02; Zn 1.25 -1.15 0.47; Zn -1.91 -1.11 -0.55; Mg -0.82 0.60 2.17; O 0.34 -1.37 2.17; O -2.39 -0.04 1.13; O -0.27 2.51 1.40; O -0.30 2.23 -1.96; O 1.21 -2.70 -0.75; O -1.04 -2.08 -2.19; Zn 0.94 -1.84 -2.55; Zn -1.90 1.17 -2.42; O 1.44 0.00 -3.04; O -1.90 -2.77 0.44", "trapped_electrons'_Kohn–Sham_level_eV": {"r²SCAN": -0.95, "HSE06": -1.59, "DD-PBE0": -2.36, "HISS": -2.15, "HSE06, relaxed": -1.62}, "formation_energy_eV": {"r²SCAN": 2.85, "HSE06": 2.66, "DD-PBE0": 2.68, "HISS": 2.98, "HSE06, relaxed": 2.65}}], "level_(+2/0)_from_the_conduction_edge_eV": {"r²SCAN": 0.58, "HSE06": 0.38, "DD-PBE0": 0.03, "HISS": 0.08, "HSE06, relaxed": 0.34}, "stable_charge_at_the_conduction_edge,_before_any_hop": {"r²SCAN": "+2", "HSE06": "+2", "DD-PBE0": "+2", "HISS": "+2", "HSE06, relaxed": "+2"}, "those_methods_agree_on_it": true, "levels_with_every_charge_at_the_chosen_site_eV": {"(+2/0)": {"r²SCAN": -0.38, "HSE06": -0.58, "DD-PBE0": -0.94, "HISS": -0.95}, "(+2/+1)": {"r²SCAN": -0.14, "HSE06": -0.28, "DD-PBE0": -0.64, "HISS": -0.61}, "(+1/0)": {"r²SCAN": -0.62, "HSE06": -0.87, "DD-PBE0": -1.24, "HISS": -1.29, "HSE06, relaxed": -0.91}}, "correlation_energy_U_there,_the_second_electron's_level_less_the_first's_eV": {"r²SCAN": -0.48, "HSE06": -0.59, "DD-PBE0": -0.61, "HISS": -0.68}, "note_on_the_runs": "A run of rough relaxations has up to four, with the time of all and the steps of the longest.", "run_times": ["rough r²SCAN relaxations of a search, in our DFT code, 51 runs (161 to 162 atoms): 69 to 1,793 s each on 4 vCPUs (AMD EPYC, AMD EPYC 9755, Intel Xeon).", "relaxations with a learned potential, and not DFT, 2 runs (161 atoms): 6 s each on one shared H100.", "r²SCAN relaxation and single point, in our DFT code, 6 runs (161 to 162 atoms): 220 to 569 s each on 8 vCPUs (AMD EPYC 9755, Intel Xeon).", "single points in HSE06, DD-PBE0, HISS, with the search for lower states, in our DFT code, 5 runs (161 to 162 atoms): 37 to 139 s each on one H100.", "HSE06 relaxation and single point, in our DFT code, 5 runs (161 to 162 atoms): 21 to 67 s each on one H100.", "the molecule O₂ in each method, in our DFT code (2 atoms): 48 s on one H200.", "r²SCAN force constants by finite differences, in our DFT code (162 atoms): 210 s on 8 vCPUs (AMD EPYC 9755).", "single points in r²SCAN, HSE06, DD-PBE0, HISS, with the search for lower states, in our DFT code (162 atoms): 127 s on one H100.", "single points in HSE06, with the search for lower states, in our DFT code (162 atoms): 46 s on one H100."]}